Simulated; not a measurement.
{"formula": "Sr3ScP3", "space_group": "P2_1/c", "property": "relaxed structure and formation energy", "method": {"name": "r²SCAN+rVV10", "program": "dft"}, "notes": ["A learned potential took the relaxation's first steps, and DFT finished it. No distortion of lower symmetry was looked for, except any that an order of spins or orbitals brings, so the crystal may be unstable against one.", "The hull is built from a list of measured and predicted phases of these elements, in the same method. Most of those were relaxed by a learned potential and then loosely by DFT, which in a few left the potential's cell as it was.", "In our tests the cohesive energies of 22 transition metals missed by 0.4 eV per atom on average, and a compound carries its elements' errors in proportion.", "A label such as Sr1 counts that element's sites, in the structure's order.", "The gap in r²SCAN+rVV10 is typically 20 to 30% too narrow, by our tests."], "values": {"formation_energy_eV_per_atom": -1.383, "energy_above_hull_meV_per_atom": 33, "cohesive_energy_eV_per_atom": 4.34, "band_gap_eV": 1.89, "gap_is_direct": true, "least_direct_gap_eV": 1.89, "density_g_per_cm3": 3.3, "volume_Å3_per_atom": 28.81, "magnetic_order": "none", "dimensions_of_bonding": 3, "is_polar": false, "nearest_neighbours_Å": {"Sc–P": 2.5, "Sr–P": 2.93}, "neighbours": {"Sr1": "5 P at 2.99 to 3.37 Å [SrP₅ square pyramid; 1 more P at 3.82 Å]", "Sr2": "5 P at 2.93 to 3.49 Å and 1 Sc at 3.33 Å [1 more P at 4.06 Å]", "Sr3": "6 P at 3.14 to 3.47 Å [SrP₆ octahedron, uneven bonds, angles 77 to 97°]", "Sc": "4 P at 2.50 to 2.59 Å, 1 Sr at 3.33 Å and 1 Sc at 3.37 Å [ScP₄ tetrahedron, angles 98 to 116°]", "P1": "2 Sc at 2.54 and 2.59 Å (82° apart) and 4 Sr at 3.01 to 3.37 Å", "P2 and P3": "1 Sc at 2.50 to 2.51 Å and 6 Sr at 2.93 to 3.49 Å"}, "shortest_distances_of_other_pairs_Å": {"Sr–Sr": 3.78}, "lowest_mixture_of_other_formulas": [{"formula": "Sr3P2", "space_group": "I-42d", "share_of_atoms": 0.714, "formation_energy_eV_per_atom": -1.271, "structure_is_from": "the Materials Project"}, {"formula": "ScP", "space_group": "Fm-3m", "share_of_atoms": 0.286, "formation_energy_eV_per_atom": -1.709, "structure_is_from": "the Materials Project"}], "energy_above_that_mixture_meV_per_atom": 13}, "structure": {"cell": {"a": 8.717, "b": 7.664, "c": 12.157, "beta": 96.72}, "sites": [["Sr", "4e", 0.0901, 0.1666, 0.1269], ["Sr", "4e", 0.3125, 0.7356, 0.79], ["Sr", "4e", 0.4008, 0.2336, 0.9201], ["Sc", "4e", 0.1716, 0.5882, 0.0486], ["P", "4e", 0.0842, 0.0584, 0.3644], ["P", "4e", 0.2584, 0.6068, 0.5131], ["P", "4e", 0.3805, 0.0766, 0.6636]], "relaxed_in": "r²SCAN+rVV10", "before_relaxation": {"source": "a calculated one from the Alexandria database", "space_group": "P2_1/c", "cell": {"a": 8.792, "b": 7.689, "c": 12.243, "beta": 96.01}, "sites": [["Sr", "4e", 0.0879, 0.1649, 0.1297], ["Sr", "4e", 0.3205, 0.7346, 0.7935], ["Sr", "4e", 0.3998, 0.2347, 0.9222], ["Sc", "4e", 0.1691, 0.5904, 0.0511], ["P", "4e", 0.0895, 0.0531, 0.3663], ["P", "4e", 0.26, 0.6056, 0.5151], ["P", "4e", 0.3749, 0.0766, 0.6649]]}}, "notes_on_the_results": {"notes": ["Through its 5 P, Sr1 shares edges with 5 Sr and 2 Sc, and corners with 11 Sr (Sr–P–Sr 108 to 152°) and 3 Sc. Through its 5 P, Sr2 shares a face with 1 Sr, edges with 5 Sr and 2 Sc, and corners with 10 Sr (Sr–P–Sr 113 to 147°) and 2 Sc. Through its 6 P, Sr3 shares a face with 1 Sr, edges with 7 Sr and 2 Sc, and corners with 11 Sr (Sr–P–Sr 108 to 152°) and 3 Sc. Through its 4 P, Sc shares edges with 6 Sr and 1 Sc, and corners with 8 Sr.", "The formation energy is relative to fcc Sr (ferromagnetic in r²SCAN+rVV10, unlike the real metal; the moments lower that metal by about 8 meV per Sr atom), hcp Sc (ferromagnetic in r²SCAN+rVV10, unlike the real metal; the moments lower that metal by about 40 meV per Sc atom) and black P (measured enthalpies usually start from red P or else from white P, which lies higher).", "The crystal lies 33 meV per atom above another structure of this formula, one built by analogy with a form of Sr₃InP₃, in space group Pnma. That structure has a formation energy of −1.416 eV per atom and 27.6 Å³ per atom, and is listed with 28 atoms in its primitive cell. On its own mesh of k-points, that structure's gap is 1.6 eV in r²SCAN+rVV10.", "No moments survive from a start with parallel spins.", "The band gap is direct, at a point near k = (0.02, 0.45, −0.04). Here k is in the reciprocal axes of the conventional cell."], "on_the_method": {"known_error": "On compounds with a large volume per atom in our tests, it missed measured formation enthalpies by 0.06 eV per atom and volumes by 1.7% on average. Its competing phases and elements may have used any of our builds. Put on one zero, their energies agreed within 0.13 meV per atom in nine of ten, but about one magnetic run in fifty ended in another state."}}, "run_times": {"relaxation_and_ground_state": ["The learned potential PET-MAD, first guess at the structure, which DFT may not use (28 atoms): 10 s on 4 vCPUs (AMD EPYC).", "r²SCAN+rVV10 single point, 2 runs (28 atoms): 15 s (12 k-points, spin-polarised) and 16 s (48 k-points) on 16 vCPUs (AMD EPYC).", "r²SCAN+rVV10 relaxation (28 atoms, 12 k-points, 5 steps): 17 s on 16 vCPUs (AMD EPYC).", "r²SCAN+rVV10 single point with band energies, 3 runs (28 atoms, 18 k-points): from 16 s (bands at 20 k-points) to 27 s (bands at 58 k-points) on 16 vCPUs (AMD EPYC), summing to 60 s.", "Together these used 29 vCPU-minutes."]}}